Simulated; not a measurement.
{"formula": "Bi7O5F11", "space_group": "C2", "property": "the band gap in LAK, TASK, mTASK or HLE17, semilocal stand-ins for a hybrid", "method": {"name": "a meta-GGA made for gaps, starting from the crystal as relaxed in r²SCAN", "program": "VASP 6.6.1", "settings": {"functional": "TASK"}, "run_in": "TASK", "in_general": "Each meta-GGA is self-consistent on the ground state's structure and magnetic order, without spin–orbit coupling. Against measured gaps, our mean signed errors for s–p semiconductors and for insulators over 4.5 eV were: TASK +0.1 and −0.5 eV, mTASK +0.4 and +0.5, LAK −0.2 and −2.4, HLE17 −0.3 and −1.7, and r²SCAN −0.6 and −2.5. All were low for oxides with empty d shells, and TASK averaged −0.7 in oxides and fluorides. VASP gives the levels, and our own scripts find the band edges. Any check in GPAW calls Libxc through a wrapper of our own for LAK and HLE17, and makes some of its PAW files afresh.", "caveats": ["With Tl, Pb or Bi, TASK's gaps lay 0.9 eV over the measured ones on average in our 15 tests, partly for want of spin–orbit coupling."]}, "notes": ["With Tl, Pb or Bi, TASK's gaps lay 0.9 eV over the measured ones on average in our 15 tests, partly for want of spin–orbit coupling."], "values": {"band_gap_in_TASK_in_eV": 5.61, "excess_of_the_least_direct_gap_over_the_band_gap_in_TASK_in_eV": 0.03}, "structure": {"cell": {"a": 13.547, "b": 5.536, "c": 9.178, "beta": 95.73}, "sites": [["Bi", "2a", 0, 0, 0], ["Bi", "4c", 0.0693, 0.6078, 0.7119], ["Bi", "4c", 0.1251, 0.0232, 0.4206], ["Bi", "4c", 0.193, 0.5953, 0.1392], ["O", "2b", 0, 0.8096, 0.5], ["O", "4c", 0.0573, 0.8233, 0.2257], ["O", "4c", 0.107, 0.7295, 0.9499], ["F", "2b", 0, 0.3037, 0.5], ["F", "4c", 0.0578, 0.3321, 0.2169], ["F", "4c", 0.1418, 0.972, 0.6918], ["F", "4c", 0.179, 0.2434, 0.981], ["F", "4c", 0.1894, 0.6587, 0.4643], ["F", "4c", 0.2439, 0.9671, 0.2419]], "relaxed_in": "r²SCAN", "starting_structure": "a measured one from the Crystallography Open Database"}, "notes_on_the_results": {"notes": ["Band gap in TASK, by VASP, on the structure that r²SCAN gave: 5.61 eV, indirect, from a point near k = (0, 0.31, 0.5) to the zone-boundary point k = (1, 0, 0). The least direct gap is 5.65 eV, at the zone-boundary point k = (1, 0, 0). Here k is in the reciprocal axes of the conventional cell.", "Band gap in r²SCAN itself, by our DFT code in the ground state: 4.53 eV, indirect, from a point near k = (0, 0.35, 0.5) to the zone-boundary point k = (1, 0, 0)."]}, "run_times": {"this_calculation": ["VASP, TASK ground state and band-edge search (23 atoms, 30 k-points): 19 min on 16 vCPUs (Intel Xeon)."]}}